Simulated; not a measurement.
{"formula": "Be2Cm2GeO7", "space_group": "P-42_1m", "property": "relaxed structure and formation energy", "method": {"name": "r²SCAN", "program": "dft", "known_error": "On compounds of Pa to Cm in our tests, with or without rVV10, it missed over 50 measured formation enthalpies by 0.07 to 0.08 eV per atom and 147 volumes by 2.2% on average."}, "notes": ["DFT took every step of the relaxation. No distortion of lower symmetry was looked for, except any that an order of spins or orbitals brings, so the crystal may be unstable against one.", "The values with spin–orbit coupling rest on a further run, with no atom moved and the spins started along c. All the others leave it out. With Pa to Cm we haven't tested the coupling's effect on the formation energy against measurement, and it can differ much between functionals and between programs.", "The hull is built from a list of measured and predicted phases of these elements, in the same method. Most of those were relaxed by a learned potential and then loosely by DFT, which in a few left the potential's cell as it was.", "In our tests the cohesive energies of Th to Cm missed by up to 1 eV per atom.", "The density takes Cm's mass number as 247.", "A label such as O1 counts that element's sites, in the structure's order.", "Our list of phases has no other structure of this formula, so none was compared.", "Nearly all the compounds of Cm from which the hull is built are copies of like elements' compounds, so a missing competing phase is likelier than usual.", "Curium has no stable isotope, so this crystal is radioactive.", "The gap in r²SCAN is typically 20 to 30% too narrow, by our tests.", "With spin–orbit coupling a gap in r²SCAN is usually too narrow, so it needn't be nearer the real one than the gap without.", "r²SCAN can choose the wrong magnetic order, or give one to a crystal that really has none."], "values": {"formation_energy_eV_per_atom": -2.999, "energy_above_hull_meV_per_atom": 0, "cohesive_energy_eV_per_atom": 6.24, "band_gap_eV": 3.88, "gap_is_direct": false, "least_direct_gap_eV": 4.08, "density_g_per_cm3": 8.32, "volume_Å3_per_atom": 11.59, "magnetic_order": "antiferromagnetic", "kind_of_order_is_decided_in_this_method": true, "net_moment_μB_per_formula_unit": 0.0, "formation_energy_with_spin_orbit_eV_per_atom": -2.984, "band_gap_with_spin_orbit_eV": 3.38, "dimensions_of_bonding": 3, "is_polar": false, "nearest_neighbours_Å": {"Be–O": 1.57, "Ge–O": 1.75, "Cm–O": 2.35}, "neighbours": {"Be": "4 O (1 at 1.57, 1 at 1.58 and 2 at 1.71 Å) [BeO₄ tetrahedron, angles 101 to 117°]", "Cm": "8 O at 2.35 to 2.64 Å", "Ge": "4 O at 1.75 Å [GeO₄ tetrahedron]", "O1": "2 Be at 1.57 Å (132° apart) and 2 Cm at 2.35 Å", "O2": "1 Be at 1.58 Å and 3 Cm (1 at 2.38 and 2 at 2.51 Å)", "O3": "1 Be at 1.71 Å, 1 Ge at 1.75 Å and 2 Cm at 2.44 and 2.64 Å"}, "shortest_distances_of_other_pairs_Å": {"Be–Be": 2.87, "Be–Ge": 2.95, "Be–Cm": 3.13, "Cm–Cm": 3.39, "Cm–Ge": 3.73}, "lowest_mixture_of_other_formulas": [{"formula": "Cm2GeO5", "space_group": "P2_1/c", "share_of_atoms": 0.667, "formation_energy_eV_per_atom": -2.964, "structure_is_by_analogy": true}, {"formula": "BeO", "space_group": "P6_3mc", "share_of_atoms": 0.333, "formation_energy_eV_per_atom": -2.978, "structure_is_from": "the Materials Project"}], "energy_above_that_mixture_meV_per_atom": -30}, "structure": {"cell": {"a": 7.549, "c": 4.882}, "sites": [["Be", "4e", 0.1342, 0.6342, 0.0417], ["Cm", "4e", 0.3412, 0.8412, 0.4958], ["Ge", "2a", 0, 0, 0], ["O", "2c", 0, 0.5, 0.1713], ["O", "4e", 0.1426, 0.6426, 0.7184], ["O", "8f", 0.0786, 0.8273, 0.2055]], "relaxed_in": "r²SCAN", "before_relaxation": {"source": "a guess, made by putting other elements into another crystal's structure, with its cell estimated from like compounds, by learned potentials and a fit to DFT's volumes", "space_group": "P-42_1m", "cell": {"a": 7.551, "c": 4.882}, "sites": [["Be", "4e", 0.1336, 0.6336, 0.0413], ["Cm", "4e", 0.3408, 0.8408, 0.4963], ["Ge", "2a", 0, 0, 0], ["O", "2c", 0, 0.5, 0.1727], ["O", "4e", 0.1416, 0.6416, 0.7182], ["O", "8f", 0.0782, 0.8268, 0.2063]]}}, "notes_on_the_results": {"notes": ["Through its 4 O, Be shares edges with 3 Cm, and corners with 1 Be (Be–O–Be 132°), 3 Cm and 2 Ge. Through its 8 O, Cm shares a face with 1 Cm, edges with 3 Be and 4 Cm, and corners with 3 Be and 4 Ge. Through its 4 O, Ge shares corners with 4 Be and 8 Cm.", "The formation energy is relative to hcp Be, antiferromagnetic distorted double hcp Cm, diamond Ge and O₂ molecules.", "The relaxed crystal is itself among the listed phases, one built by analogy with a form of Pr₂Be₂GeO₇.", "The band gap is indirect, from Z to Γ. The least direct gap lies at Γ."]}, "run_times": {"relaxation_and_ground_state": ["r²SCAN single point, 6 runs (24 atoms, spin-polarised): from 47 s (45 k-points) to 72 s (54 k-points, light settings) on 4 vCPUs (Intel Xeon), summing to 5.7 min.", "r²SCAN single point, 11 runs (spin-polarised): from 11 s (48 atoms, 3×3×3 k-mesh, light settings) to 66 s (24 atoms, 144 k-points) on 16 vCPUs, summing to 5.2 min.", "r²SCAN relaxation (24 atoms, 45 k-points, spin-polarised, 6 steps): 95 s on 16 vCPUs (Intel Xeon).", "r²SCAN single point with band energies, 3 runs (24 atoms, spin-polarised): from 29 s (24 k-points, bands at 14 k-points) to 2.4 min (144 k-points, bands at 88 k-points) on 16 vCPUs (Intel Xeon), summing to 4.2 min.", "r²SCAN+SOC single point with band energies, 2 runs (24 atoms, 24 k-points): 2.8 min (bands at 14 k-points) and 10 min (with a search for the band edges over many further k-points) on 16 vCPUs (Intel Xeon).", "Together these used 6.8 vCPU-hours."]}}